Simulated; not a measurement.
{"formula": "Ba2CuMn(P2O7)2", "space_group": "P1", "property": "electric field gradients and quadrupole couplings", "method": {"name": "r²SCAN+U (U = 1.7 eV on Mn)", "program": "dft", "known_error": "In our tests on 74 crystals, none a known magnet or with a U, 83 quadrupole couplings lay typically 10% from the measured ones, but small ones can be far off, and in four salts with nearly degenerate d orbitals Fe's Mössbauer splittings were mostly 1.6 to 3 times too large."}, "notes": ["The gradients are for atoms at rest. Vzz is the tensor's principal value of largest size. A coupling is the size of eQVzz/h, for the isotope's tabulated quadrupole moment Q (Stone, IAEA, INDC(NDS)-0833, 2021). A site's number counts its element's sites in the structure's order.", "The gradients are those of the magnetic state, whose order, uneven filling of the orbitals or slight distortion can give a site a gradient or an asymmetry that the structure's symmetry forbids. Where it makes a site's atoms differ, the largest is given. An NQR line leaves out the hyperfine field of that order, which would split it.", "The remaining notes are on the crystal's structure and ground state.", "r²SCAN binds monovalent Cu in oxides too weakly against divalent Cu and the metal, by about 0.1 eV for each Cu atom in our test against measurement. So it makes Cu₂O unstable against CuO and Cu, though the real one is stable.", "r²SCAN+U can choose the wrong magnetic order, or give one to a crystal that really has none."], "caution": "Some of these results are doubtful; see the notes after them.", "structure": {"cell": {"a": 5.323, "b": 7.368, "c": 7.601, "alpha": 102.77, "beta": 91.19, "gamma": 94.49}, "sites": [["Ba", "1a", 0, 0, 0], ["Ba", "1a", 0.4131, 0.5504, 0.8627], ["Cu", "1a", 0.0175, 0.1287, 0.5338], ["Mn", "1a", 0.4037, 0.3915, 0.3359], ["P", "1a", 0.4993, 0.9597, 0.3369], ["P", "1a", 0.5108, 0.041, 0.7166], ["P", "1a", 0.9116, 0.5077, 0.1421], ["P", "1a", 0.9271, 0.5929, 0.535], ["O", "1a", 0.1155, 0.444, 0.5313], ["O", "1a", 0.1335, 0.3852, 0.1252], ["O", "1a", 0.2868, 0.1625, 0.7245], ["O", "1a", 0.2967, 0.1044, 0.3478], ["O", "1a", 0.4395, 0.7937, 0.1872], ["O", "1a", 0.4829, 0.894, 0.5247], ["O", "1a", 0.5009, 0.9324, 0.863], ["O", "1a", 0.6585, 0.509, 0.5463], ["O", "1a", 0.6614, 0.3894, 0.1301], ["O", "1a", 0.7634, 0.0599, 0.3359], ["O", "1a", 0.7642, 0.1563, 0.721], ["O", "1a", 0.9219, 0.6282, 0.0048], ["O", "1a", 0.9415, 0.6473, 0.3388], ["O", "1a", 0.9991, 0.7689, 0.6729]], "relaxed_in": "r²SCAN+U (U = 1.7 eV on Mn)", "starting_structure": "a calculated one from the Materials Project"}, "values": {"sites": {"Ba1": {"Vzz_1e21_V_per_m2": -7.8, "asymmetry": 0.8, "isotope": "137Ba", "quadrupole_coupling_size_MHz": 44.5, "highest_NQR_line_MHz": 24.5}, "Ba2": {"Vzz_1e21_V_per_m2": -8.83, "asymmetry": 0.69, "isotope": "137Ba", "quadrupole_coupling_size_MHz": 50.4, "highest_NQR_line_MHz": 27.1}, "Cu": {"Vzz_1e21_V_per_m2": -17.4, "asymmetry": 0.06, "Vzz_axis": "along b", "isotope": "63Cu", "quadrupole_coupling_size_MHz": 92.6, "highest_NQR_line_MHz": 46.3}, "Mn": {"Vzz_1e21_V_per_m2": 7.55, "asymmetry": 0.14, "isotope": "55Mn", "quadrupole_coupling_size_MHz": 60.3, "highest_NQR_line_MHz": 18.0}, "P1": {"Vzz_1e21_V_per_m2": 5.34, "asymmetry": 0.95}, "P2": {"Vzz_1e21_V_per_m2": 5.51, "asymmetry": 0.37}, "P3": {"Vzz_1e21_V_per_m2": 5.33, "asymmetry": 0.29}, "P4": {"Vzz_1e21_V_per_m2": 6.24, "asymmetry": 0.5}, "O1": {"Vzz_1e21_V_per_m2": 8.25, "asymmetry": 0.33, "isotope": "17O", "quadrupole_coupling_size_MHz": 5.11, "highest_NQR_line_MHz": 1.5}, "O2": {"Vzz_1e21_V_per_m2": 8.09, "asymmetry": 0.29, "isotope": "17O", "quadrupole_coupling_size_MHz": 5.01, "highest_NQR_line_MHz": 1.48}, "O3": {"Vzz_1e21_V_per_m2": 9.22, "asymmetry": 0.54, "isotope": "17O", "quadrupole_coupling_size_MHz": 5.71, "highest_NQR_line_MHz": 1.63}, "O4": {"Vzz_1e21_V_per_m2": 8.54, "asymmetry": 0.75, "isotope": "17O", "quadrupole_coupling_size_MHz": 5.29, "highest_NQR_line_MHz": 1.46}, "O5": {"Vzz_1e21_V_per_m2": 7.92, "asymmetry": 0.22, "isotope": "17O", "quadrupole_coupling_size_MHz": 4.9, "highest_NQR_line_MHz": 1.46}, "O6": {"Vzz_1e21_V_per_m2": 12.1, "asymmetry": 0.66, "isotope": "17O", "quadrupole_coupling_size_MHz": 7.52, "highest_NQR_line_MHz": 2.1}, "O7": {"Vzz_1e21_V_per_m2": 7.68, "asymmetry": 0.13, "isotope": "17O", "quadrupole_coupling_size_MHz": 4.75, "highest_NQR_line_MHz": 1.42}, "O8": {"Vzz_1e21_V_per_m2": 8.62, "asymmetry": 0.42, "isotope": "17O", "quadrupole_coupling_size_MHz": 5.34, "highest_NQR_line_MHz": 1.55}, "O9": {"Vzz_1e21_V_per_m2": 8.06, "asymmetry": 0.29, "isotope": "17O", "quadrupole_coupling_size_MHz": 4.99, "highest_NQR_line_MHz": 1.47}, "O10": {"Vzz_1e21_V_per_m2": 9.78, "asymmetry": 0.52, "isotope": "17O", "quadrupole_coupling_size_MHz": 6.06, "highest_NQR_line_MHz": 1.73}, "O11": {"Vzz_1e21_V_per_m2": 9.35, "asymmetry": 0.49, "isotope": "17O", "quadrupole_coupling_size_MHz": 5.79, "highest_NQR_line_MHz": 1.66}, "O12": {"Vzz_1e21_V_per_m2": 7.8, "asymmetry": 0.04, "isotope": "17O", "quadrupole_coupling_size_MHz": 4.83, "highest_NQR_line_MHz": 1.45}, "O13": {"Vzz_1e21_V_per_m2": 12.7, "asymmetry": 0.52, "isotope": "17O", "quadrupole_coupling_size_MHz": 7.85, "highest_NQR_line_MHz": 2.24}, "O14": {"Vzz_1e21_V_per_m2": 8.09, "asymmetry": 0.24, "isotope": "17O", "quadrupole_coupling_size_MHz": 5.0, "highest_NQR_line_MHz": 1.48}}}, "ground_state": {"method": "r²SCAN+U", "program": "dft", "energy_above_hull_meV_per_atom": 5, "magnetic_order": "antiferromagnetic"}, "notes_on_the_results": {"notes": ["By Löwdin's projections, Cu's d orbitals hold 9.25 electrons, and dxy + dx²−y² − (dxz + dyz)/2 − dz² is −0.67, with z along the axis of Vzz. These counts move charge from anions to cations, so they compare only between sites with like neighbours, and to about 0.03 electron. A positive imbalance makes Vzz more positive, but uneven p orbitals, which aren't counted, often outweigh it.", "Where the asymmetry is near 1, Vzz's sign and axis say little.", "The remaining notes are on the crystal's structure and ground state.", "The crystal has moments on Cu, which has no U, and in our tests on such compounds the gap in r²SCAN+U was typically a third of HSE06's."]}, "run_times": {"this_property": ["r²SCAN+U single point with electric field gradients (44 atoms, 80 k-points, spin-polarised): 4.1 min on 16 vCPUs (Intel Xeon).", "r²SCAN+U single point (44 atoms, 80 k-points, spin-polarised): 95 s on 16 vCPUs (AMD EPYC).", "Together these used 91 vCPU-minutes."]}}